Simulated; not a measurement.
{"formula": "CsMn2InBr6", "space_group": "C2/c", "property": "magnetic ordering temperature, exchange couplings and magnons", "method": {"name": "r²SCAN+U+rVV10 (U = 1.7 eV on Mn) fit to collinear orders' energies, with a classical Monte Carlo", "program": "The DFT code and UppASD 6.0.2", "known_error": "On oxides and fluorides with a U it was mostly too low, and came within a quarter of the measured ordering temperature for 7 of 9 in our first test but only 1 of 11 in a second, where it gave 0.1 to 2 times the measured one, and it was far too high for a ferromagnetic iodide."}, "notes": ["The couplings are from the energies of collinear orders, with the relaxed crystal held. 22 runs were made, in cells of up to 40 atoms. The k-meshes have 9 to 18 points.", "The Curie–Weiss temperature is much rougher than an ordering temperature, and can have the wrong sign where couplings compete.", "A coupling's neighbours are the number of such pairs that an atom of its first site has, on average.", "With the same couplings, quantum spins S would have mean-field and Curie–Weiss temperatures (S + 1)/S times as large as these classical ones.", "With a U the couplings and magnons may still be too strong. Classical spins order too low, which can hide that in the temperature.", "The remaining notes are on the crystal's structure and ground state.", "In our tests on five chlorides and bromides, the gap in r²SCAN with a U was up to 1.5 eV too narrow.", "r²SCAN+U+rVV10 can choose the wrong magnetic order, or give one to a crystal that really has none."], "caution": "Some of these results are doubtful; see the notes after them.", "values": {"neel_temperature_K": 8.9, "mean_field_temperature_K": 52, "curie_weiss_temperature_K": -55, "model_keeps_the_order": true, "magnon_bandwidth_meV": 5.4, "fastest_magnon_speed_km_per_s": 3.1, "mean_spins_with_what_they_induce_μB": {"Mn": 5.0}, "chief_couplings": [{"pair": "Mn–Mn", "distance_Å": 4.37, "neighbours": 2, "spins": "opposed", "J_meV": -6.53}, {"pair": "Mn–Mn", "distance_Å": 5.54, "neighbours": 1, "spins": "opposed", "J_meV": -0.22}, {"pair": "Mn–Mn", "distance_Å": 5.98, "neighbours": 1, "spins": "opposed", "J_meV": -0.22}, {"pair": "Mn–Mn", "distance_Å": 6.42, "neighbours": 2, "spins": "parallel", "J_meV": -0.06}, {"pair": "Mn–Mn", "distance_Å": 6.57, "neighbours": 1, "spins": "opposed", "J_meV": -0.21}, {"pair": "Mn–Mn", "distance_Å": 7.63, "neighbours": 2, "spins": "parallel", "J_meV": -0.1}, {"pair": "Mn–Mn", "distance_Å": 8.37, "neighbours": 1, "spins": "parallel", "J_meV": -0.16}, {"pair": "Mn–Mn", "distance_Å": 8.42, "neighbours": 1, "spins": "opposed", "J_meV": -0.09}]}, "structure": {"cell": {"a": 14.986, "b": 12.715, "c": 7.627, "beta": 107.66}, "sites": [["Cs", "4e", 0, 0.2031, 0.25], ["Mn", "8f", 0.2199, 0.0841, 0.7539], ["In", "4e", 0, 0.6389, 0.25], ["Br", "8f", 0.1085, 0.4426, 0.158], ["Br", "8f", 0.1291, 0.0318, -0.0214], ["Br", "8f", 0.1901, 0.2722, 0.6827]], "relaxed_in": "r²SCAN+U+rVV10 (U = 1.7 eV on Mn)", "starting_structure": "a calculated one from the Alexandria database"}, "ground_state": {"method": "r²SCAN+U+rVV10", "program": "dft", "energy_above_hull_meV_per_atom": 90, "magnetic_order": "antiferromagnetic"}, "notes_on_the_results": {"notes": ["They are fitted to E = −Σ J e·e over pairs of unit vectors, so a positive J favours parallel spins. There are 12 couplings, out to 8.8 Å, which take in those of longer bonds. Of the couplings, 4 are too small to tell from none, and taken as none. The fit misses the energies by 0.07 meV per spin, where those energies span 14 meV per spin.", "All of one atom's couplings add up to: Mn +13.3 meV. In such a sum each counts as positive where it favours this order. In the model, parallel spins lie 14 meV per spin above this order, with the structure held.", "This order isn't quite stable in the model, but cooling it in UppASD finds nothing that is lower by a thousandth of its energy.", "In one direction its order has next to no stiffness, since its layers or chains are hardly coupled or since couplings cancel, and a lone layer or chain of such spins never quite orders. So the Monte Carlo's figure is only an estimate: the temperature at which the order spreads across the finite sample that was simulated, or across one of its layers. Whether and where the real crystal orders would depend on its anisotropy and on quantum fluctuations, which are left out.", "The magnons are from linear spin-wave theory without anisotropy. The long waves' speed in the slowest direction couldn't be settled.", "The remaining notes are on the crystal's structure and ground state.", "The crystal's relaxation moved far from the starting structure."]}, "run_times": {"this_property": ["r²SCAN+U+rVV10 single point, 22 runs (spin-polarised): from 10 s (20 atoms, 18 k-points) to 47 s (40 atoms, 12 k-points) on 16 vCPUs, summing to 8.4 min.", "UppASD, classical Heisenberg Monte Carlo temperature scan with the model's ground state and spin waves (8 spins and 44 couplings per cell, supercells of some thousands of spins): 31 s on 16 vCPUs (Intel Xeon).", "Together these used 2.4 vCPU-hours."]}}